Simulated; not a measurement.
{"formula": "MgHgSi2P4", "space_group": "I-4", "property": "point defect", "of": {"defect": "P vacancy"}, "method": {"name": "DD-RSH-CAM supercell at one k-point, with the atoms held where r²SCAN left them after a search in PBEsol, and corrected for its size", "program": "VASP 6.6.1, with our DFT code for the band gap and the permittivities, and pydefect 0.10.1 for the correction", "known_error": "Seven anion vacancies' levels were 0.2 eV from measured ones on average."}, "notes": ["Charges from +3 to −3 were calculated, in a supercell of 48 atoms whose images lie 10.4 Å apart. There, at one mean-value k-point, away from Γ, VASP relaxed 21 defect structures with PBEsol, and then, with r²SCAN, the best at each charge that the defect held. A relaxation stops, often at its first step in the second functional, once it is predicted to gain under 4 meV more in the first or 8 meV in the second, and that gain is counted. One that runs out of steps may have up to 50 meV left. The size correction (after Kumagai and Oba) uses a static permittivity of 12.2 to 13.0 by axis.", "VASP then ran DD-RSH-CAM on seven of the defect's structures and on the perfect cell, with the atoms held. Those are the states that were stable in r²SCAN or might become so, and the hybrid hasn't tested any other charge. The valence-band top is the perfect cell's highest level, moved by r²SCAN's step from its k-point to the true top, and the gap of 2.2 eV is DD-RSH-CAM's by our DFT code. These values leave out spin–orbit coupling, which hardly changes the ground state's gap. DD-RSH-CAM's share of exact exchange falls from 100% at short range to 10% at long range, which is the inverse of the crystal's electronic permittivity, and is half way between at 0.4 Å.", "The remaining notes are on the crystal's structure and ground state.", "The gap in r²SCAN is typically 20 to 30% too narrow, by our tests."], "caution": "Some of these results are doubtful; see the notes after them.", "values": {"host_band_gap_eV": 2.23, "stable_charges": [3, 1, 0, -1], "further_charges_may_be_stable": true, "transition_levels": [{"charges": "+3/+1", "above_valence_band_eV": 0.41, "below_conduction_band_eV": 1.82}, {"charges": "+1/0", "above_valence_band_eV": 0.92, "below_conduction_band_eV": 1.31}, {"charges": "0/-1", "above_valence_band_eV": 1.08, "below_conduction_band_eV": 1.15}]}, "structure": {"cell": {"a": 5.675, "c": 10.427}, "sites": [["Mg", "2a", 0, 0, 0], ["Hg", "2c", 0, 0.5, 0.25], ["Si", "2b", 0, 0, 0.5], ["Si", "2d", 0, 0.5, 0.75], ["P", "8g", 0.2064, 0.7467, 0.6231]], "relaxed_in": "r²SCAN", "starting_structure": "a calculated one from the Open Quantum Materials Database"}, "ground_state": {"method": "r²SCAN", "program": "our DFT code", "energy_above_hull_meV_per_atom": 0, "magnetic_order": "none"}, "notes_on_the_results": {"notes": ["As the Fermi level rises through the gap, the defect's charge goes from +3 to +1, then 0, then −1. (+3/+1) lies 0.41 eV above the valence-band top and 1.82 eV below the conduction-band bottom. It takes more than one electron at once, but there the charge +2 lies 0.04 eV higher, so near that a negative U isn't shown. (+1/0) lies 0.92 eV above the valence-band top and 1.31 eV below the conduction-band bottom. (0/−1) lies 1.08 eV above the valence-band top and 1.15 eV below the conduction-band bottom.", "Counting from the valence-band top, the study from r²SCAN's energies, in HSE06's gap of 2.2 eV, has (+3/+1) at 0.32 eV; (+1/0) at 0.85 eV; (0/−1) at 1.00 eV. That puts (+3/+1) 1.87 eV, (+1/0) 1.35 eV and (0/−1) 1.20 eV below HSE06's conduction-band bottom.", "At a charge of +3, its 2 nearest Si (at first 2.25 Å away) move about 0.6 Å outwards, its nearest Mg (at first 2.53 Å away) moves about 0.35 Å outwards, and its nearest Hg (at first 2.57 Å away) moves about 0.45 Å outwards. At a charge of +1, its 2 nearest Si (at first 2.25 Å away) move by up to 0.2 Å outwards and 0.2 Å inwards, its nearest Mg (at first 2.53 Å away) moves about 0.35 Å inwards, and its nearest Hg (at first 2.57 Å away) moves about 0.4 Å outwards. At a charge of 0, with one unpaired electron and 45% of the atoms' spin on two Si and one P, one Hg atom nearby moves 1.6 Å towards the site, and then has 2 Si at 2.78 Å, 2 P at 2.98 Å and 1 Mg at 3.05 Å. At a charge of −1, one Hg atom nearby moves 2.3 Å, into the empty site, and then has 2 Si at 2.50 Å and 1 Mg at 3.01 Å.", "At a charge of −1 it has in effect become Hg on P's site beside a vacancy of Hg. No barrier to that change was calculated, so a plain vacancy may persist, with other levels. Only the nearest neighbours are listed, so longer bonds may be left out.", "The charge 0 is stable by only 0.08 eV, which is within this method's error, so it may not be stable at all."]}, "run_times": {"this_property": ["Our DFT code, r²SCAN DFPT permittivity and Born charges with their ground state (8 atoms, 5×5×5 k-mesh, further k-points of its own for the field's response): 16 s on 16 vCPUs (AMD EPYC).", "Our DFT code, RPA@r²SCAN dielectric matrix at one q-point with its ground state (8 atoms, 4 k-points, 700 empty bands, 150 eV screening cutoff): 11 s on 16 vCPUs (AMD EPYC).", "Our DFT code, DD-RSH-CAM single point (8 atoms, 4×4×4 k-mesh): 30 s on 16 vCPUs (AMD EPYC).", "Our DFT code, DD-RSH-CAM's screened stand-in single point with band energies (8 atoms, 4×4×4 k-mesh, bands at 6 k-points): 62 s on 16 vCPUs (AMD EPYC).", "Our DFT code, r²SCAN single point (8 atoms, 4×4×4 k-mesh): 7 s on 4 vCPUs (AMD EPYC).", "Our DFT code, HSE06 single point with band energies (8 atoms, 4×4×4 k-mesh, bands at 6 k-points): 59 s on 16 vCPUs (AMD EPYC).", "Our DFT code, r²SCAN single point with band energies (8 atoms, 5×5×5 k-mesh, bands at 4 k-points): 7 s on 4 vCPUs (AMD EPYC).", "Our DFT code, r²SCAN DFPT Γ-point phonons, permittivity and Born charges with their ground state (8 atoms, 5×5×5 k-mesh, further k-points of its own for the field's response): 32 s on 16 vCPUs (AMD EPYC).", "pydefect, finite-size charge corrections, 38 runs: 1 to 3 s each on 4 vCPUs (AMD EPYC), summing to 82 s.", "Its runs, timed or not, include those on the perfect crystal, and the semilocal search for the defect's structures."]}}